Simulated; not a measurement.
{"formula": "Ba6Y2W3O18", "space_group": "R-3m", "property": "electronic permittivity and Born charges", "method": {"name": "HSE06 perturbation theory, with the ions held, on the structure from r²SCAN", "program": "dft", "known_error": "In our tests of HSE06 on 19 crystals without moments, the electronic permittivity was typically 2% from the measured one, and at worst 35% too low."}, "notes": ["The indices and the reflectance, at normal incidence, hold well below the gap and above the vibrations, and the polarisability is by Clausius and Mossotti's relation. A single permittivity is a mean over directions, and the single index and the reflectance follow from the mean electronic permittivity. The principal indices are listed lowest first, and the birefringence is their spread.", "Tensors have x along a and y in the plane of a and b, and a Born tensor is that of the atom at its site's listed position, with a row for each direction of the field. An element's sites are numbered in the structure's order.", "The structure's stability wasn't tested in HSE06.", "The values leave out spin–orbit coupling.", "The remaining notes are on the crystal's structure and ground state.", "In a wide-gap oxide of Ti, V, Nb, Ta, Mo or W, the gap in r²SCAN is typically 0 to 15% below the measured edge of absorption, by our tests."], "values": {"electronic_permittivity": 4.13, "refractive_index": 2.03, "principal_refractive_indices": [2.0, 2.048, 2.048], "birefringence": 0.048, "reflectance_below_the_gap": 0.116, "electronic_polarisability_Å3_per_formula_unit": 52.4, "electronic_permittivity_tensor": [[4.19, 0, 0], [0, 4.19, 0], [0, 0, 4.0]], "born_charges_e": [{"site": "Ba1", "mean": 2.74, "tensor": [[2.9, 0, 0], [0, 2.9, 0], [0, 0, 2.41]]}, {"site": "Ba2", "mean": 3.09, "tensor": [[3.01, 0, 0], [0, 3.01, 0], [0, 0, 3.26]]}, {"site": "Ba3", "mean": 2.68, "tensor": [[2.71, 0, 0], [0, 2.71, 0], [0, 0, 2.64]]}, {"site": "Y", "mean": 4.68, "tensor": [[4.84, 0, 0], [0, 4.84, 0], [0, 0, 4.36]]}, {"site": "W1", "mean": 7.43, "tensor": [[7.6, 0, 0], [0, 7.6, 0], [0, 0, 7.07]]}, {"site": "W2", "mean": 6.64, "tensor": [[6.89, 0, 0], [0, 6.89, 0], [0, 0, 6.14]]}, {"site": "O1", "mean": -2.73, "tensor": [[-3.21, 0.76, 1.08], [0.76, -2.33, -0.63], [0.97, -0.56, -2.66]]}, {"site": "O2", "mean": -2.72, "tensor": [[-3.25, 0.81, 1.23], [0.81, -2.31, -0.71], [1.16, -0.67, -2.6]]}, {"site": "O3", "mean": -2.4, "tensor": [[-2.97, 0.81, 0.74], [0.81, -2.03, -0.43], [0.96, -0.56, -2.19]]}]}, "structure": {"cell": {"a": 5.894, "c": 42.906}, "sites": [["Ba", "6c", 0, 0, 0.0884], ["Ba", "6c", 0, 0, 0.1872], ["Ba", "6c", 0, 0, 0.3639], ["Y", "6c", 0, 0, 0.2752], ["W", "3a", 0, 0, 0], ["W", "6c", 0, 0, 0.4491], ["O", "18h", 0.1531, 0.8469, 0.4186], ["O", "18h", 0.1546, 0.8454, 0.9743], ["O", "18h", 0.1579, 0.8421, 0.5302]], "relaxed_in": "r²SCAN", "starting_structure": "a guess, made by putting other elements into another crystal's structure, and relaxing or resizing it with learned potentials"}, "ground_state": {"method": "r²SCAN", "program": "dft", "energy_above_hull_meV_per_atom": 0, "magnetic_order": "none"}, "run_times": {"this_property": ["HSE06 single point (29 atoms, 16 k-points): 24 s on 16 vCPUs (AMD EPYC).", "HSE06 DFPT permittivity and Born charges with their ground state (29 atoms, 16 k-points, further k-points of its own for the field's response): 78 s on 32 vCPUs (AMD EPYC).", "Together these used 48 vCPU-minutes."]}}